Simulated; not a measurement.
{"material": "amorphous SiO₂/largely crystalline HfO₂ with an oxide layer of 75% Lu and 25% La", "family": "dipole layers between amorphous silica and largely crystalline hafnia", "design": {"dopant": "La", "codopant": "Lu", "share": 75}, "added_cations_1e14_per_cm2": {"La": 1.81, "Lu": 5.44}, "method": "Learned potentials made this structure. NEP89 quenched the two films, and PET-MAD relaxed them, and then, with every mass set to 25 u, melted the middle of the stack at 5000 K, held it at 3200 K for 4.5 ps, cooled it to 1400 K in 9 ps and then to 100 K, and relaxed it. r²SCAN at 500 eV (PAW, Γ point, dipole correction) then relaxed it for up to 12 steps, towards 0.12 eV/Å. Atoms tagged 0 stayed where the potentials put them, and those tagged 2 moved as one body. The undoped stacks' and crystalline oxides' values were calculated beforehand in the DFT code, with the same PAW files. A threshold shift is the vacuum step of a blank, which is the same stack with a layer of HfO₂, less this stack's.", "check_against_measurements": "This method missed its check: for six elements, differences between mean shifts were 0.32 V off, where 0.25 was allowed and predicting no change gives 0.44. That supports a large change's direction, and not its size. The other quantities are unchecked. No measured shift was compared for Lu.", "limits": "There is no silicon channel, gate metal or fixed charge, and the layer was put at the interface by hand. The potentials have no explicit long-range electrostatics. PET-MAD's energies favour large dipoles more than r²SCAN's do, so it probably exaggerates differences between layers. The slab's free faces can set its gap. The melt's height is fixed by an assumed volume for each oxide, which the added thickness mostly repeats.", "note": "This is one small glass. Its step scatters from glass to glass by 0.6 to 1.2 V, depending on the layer, so only the mean of many is a prediction. A state's shares are as the DFT code divides it among the atoms, and another division would give other shares.", "zero_of_the_shifts": "The blank only adds HfO₂ to HfO₂, which should shift nothing, yet its vacuum step lies 0.26 ± 0.05 V from that of the stack with no layer, for an unknown cause. So the zero of these shifts is unsure by about that much, and those from the blank were mostly more negative than the measured ones.", "threshold_shift_of_all_cells_V": {"mean": -0.294, "standard_error": 0.073, "cells": 128, "mean_from_the_stack_with_no_layer": -0.029}, "r2SCAN": {"vacuum_step_hafnia_less_silica_eV": -2.9, "slab_gap_eV": 3.244, "highest_filled_state_shares": {"O": 0.95, "Si": 0.04, "Hf": 0.01, "La": 0.0, "Lu": 0.0}, "lowest_empty_state_shares": {"O": 0.39, "Si": 0.0, "Hf": 0.6, "La": 0.0, "Lu": 0.0}, "threshold_shift_V": 1.255, "largest_force_left_eV_per_angstrom": 0.473, "dopants": {"La": {"effective_coordination_number": 5.14, "oxygen_bond_angstrom": 2.43, "share_of_its_oxygens_on_Si": 0.25, "share_of_its_oxygens_on_Hf": 0.75}, "Lu": {"effective_coordination_number": 5.1, "oxygen_bond_angstrom": 2.2, "share_of_its_oxygens_on_Si": 0.68, "share_of_its_oxygens_on_Hf": 0.36}}, "Si_O_Si_bridges": 38, "oxygens_on_one_Si": 20, "O_O_bonds": 0}, "structure_from_the_learned_potentials": {"cell_angstrom": [10.5, 10.5, 29.0], "elements": "O Si Si O O Si Si O O Si O O Si O O O O O Si O O O O O O O O O Si O O Si O O O Si Si O O O Si O O O Si O O Si O O Si Si Si O Si O O O O Si O O Si Si Si O Si Si O O O O O O Hf O Hf Hf O O O O Hf Hf O Hf O O O O O O Hf Hf O O Hf Hf O O Hf O O Hf Hf O O O O Hf Hf O O Hf O O Hf O O O O O Hf O O Hf O Hf O Hf O O O O Hf O O O Hf O O O O Hf O O La O Lu O O O Lu O Lu O O O O Lu Lu Lu O La", "tags": "01110100000101101000111101010101000000001111011110100011100101011101100111221122212122111222121122112212222111121121112212121211122222121122112111111111111111111111", "positions_angstrom": [[0.079, 10.281, 7.674], [7.227, 0.425, 15.087], [1.652, 4.891, 11.042], [0.895, 3.956, 9.883], [1.404, 2.57, 7.47], [7.076, 3.075, 9.096], [5.028, 10.358, 7.038], [2.867, 2.865, 5.36], [10.083, 4.404, 7.693], [9.795, 4.608, 6.082], [2.537, 8.238, 8.442], [3.276, 0.084, 16.042], [1.362, 2.436, 5.848], [9.359, 6.383, 9.912], [5.805, 10.113, 11.193], [9.0, 10.304, 5.515], [0.434, 5.17, 12.089], [5.268, 10.115, 8.617], [1.043, 3.939, 8.27], [8.203, 4.44, 5.731], [8.865, 9.023, 9.141], [8.621, 3.216, 9.441], [9.866, 2.809, 11.783], [0.607, 8.414, 10.178], [4.459, 1.349, 6.734], [1.694, 1.562, 11.353], [0.972, 0.906, 5.458], [6.017, 6.969, 10.352], [0.024, 10.211, 6.036], [2.793, 3.888, 11.641], [4.045, 9.175, 6.505], [5.376, 0.582, 10.013], [6.815, 3.069, 7.514], [0.403, 8.743, 5.515], [2.076, 5.134, 7.875], [9.358, 0.05, 8.726], [3.682, 5.298, 8.097], [0.218, 3.483, 5.321], [10.279, 6.094, 5.632], [7.656, 1.917, 5.395], [5.487, 5.467, 10.488], [2.084, 9.275, 18.773], [7.455, 7.152, 13.332], [4.071, 1.516, 10.495], [0.621, 7.326, 6.255], [4.111, 5.285, 9.623], [6.794, 1.925, 15.536], [9.792, 10.468, 13.829], [6.472, 4.411, 9.765], [2.228, 7.192, 6.044], [7.539, 5.506, 13.473], [4.264, 2.882, 6.206], [7.805, 0.562, 6.26], [8.265, 0.832, 7.805], [0.056, 1.454, 11.333], [6.466, 1.731, 9.718], [1.99, 6.266, 10.316], [6.435, 10.212, 6.256], [4.238, 3.925, 7.463], [3.084, 7.863, 12.858], [4.31, 6.599, 7.343], [6.37, 4.9, 14.411], [3.308, 7.849, 7.053], [3.134, 2.198, 11.628], [2.1, 7.858, 9.993], [9.976, 0.908, 9.916], [7.058, 3.302, 5.943], [9.914, 7.742, 9.25], [4.652, 7.817, 13.337], [5.545, 3.432, 5.326], [0.199, 7.421, 7.84], [10.316, 0.25, 12.36], [7.308, 6.905, 16.556], [9.088, 5.51, 18.014], [4.054, 3.69, 22.153], [0.172, 3.692, 23.627], [5.641, 8.812, 19.585], [2.999, 7.402, 18.216], [5.469, 5.445, 21.67], [2.94, 5.44, 21.865], [2.614, 0.188, 23.675], [0.243, 6.993, 15.445], [6.717, 1.939, 23.253], [10.39, 5.338, 19.493], [8.191, 5.44, 21.865], [6.718, 8.938, 23.253], [4.176, 7.288, 20.023], [1.17, 3.982, 18.864], [2.734, 7.725, 16.321], [7.863, 7.188, 23.677], [5.423, 3.693, 23.625], [5.466, 1.942, 21.668], [5.213, 5.366, 19.518], [1.469, 8.937, 23.255], [4.414, 3.601, 15.561], [4.232, 3.666, 20.079], [1.468, 5.438, 23.256], [4.055, 7.19, 22.154], [7.434, 9.182, 18.925], [6.59, 6.88, 19.418], [1.468, 1.939, 23.253], [0.172, 0.192, 23.626], [1.934, 1.528, 18.48], [9.305, 3.69, 22.153], [9.304, 7.191, 22.153], [0.172, 7.194, 23.629], [0.218, 1.943, 21.67], [9.884, 0.14, 19.838], [9.76, 8.773, 17.808], [0.658, 5.576, 14.158], [8.175, 7.308, 18.261], [2.941, 8.939, 21.865], [9.444, 7.244, 20.052], [9.225, 4.486, 10.781], [7.864, 0.188, 23.676], [1.792, 4.333, 15.045], [8.594, 0.208, 18.036], [9.454, 3.638, 20.108], [2.613, 7.186, 23.678], [2.94, 1.941, 21.864], [1.276, 6.874, 19.084], [8.19, 8.94, 21.865], [3.355, 0.243, 18.062], [2.614, 3.689, 23.679], [4.553, 1.861, 17.724], [9.304, 0.19, 22.152], [9.649, 1.878, 17.795], [5.58, 2.156, 19.423], [4.552, 0.187, 19.875], [4.053, 0.19, 22.152], [5.422, 0.194, 23.626], [0.219, 5.444, 21.671], [8.19, 1.941, 21.863], [5.422, 7.193, 23.629], [0.317, 8.758, 19.537], [0.218, 8.943, 21.669], [2.456, 6.387, 13.273], [4.602, 8.873, 17.838], [6.719, 5.438, 23.255], [5.469, 8.943, 21.67], [3.015, 8.329, 11.282], [6.341, 3.984, 18.608], [7.864, 3.688, 23.678], [0.232, 2.165, 19.383], [7.935, 10.022, 16.234], [7.85, 4.797, 12.099], [7.276, 4.182, 16.422], [5.148, 5.158, 12.023], [1.104, 9.022, 15.437], [9.909, 8.849, 13.976], [8.204, 0.394, 13.813], [0.183, 0.43, 15.084], [8.669, 7.565, 15.05], [3.927, 5.612, 17.988], [4.335, 8.764, 15.348], [2.548, 8.986, 13.899], [8.942, 5.384, 14.436], [5.789, 10.23, 14.725], [3.852, 2.239, 13.112], [4.033, 4.551, 13.635], [6.195, 8.234, 11.888], [4.596, 1.593, 15.045], [7.203, 1.271, 18.922], [2.758, 3.678, 17.158]]}, "structure_after_r2SCAN": {"cell_angstrom": [10.5, 10.5, 29.0], "elements": "O Si Si O O Si Si O O Si O O Si O O O O O Si O O O O O O O O O Si O O Si O O O Si Si O O O Si O O O Si O O Si O O Si Si Si O Si O O O O Si O O Si Si Si O Si Si O O O O O O Hf O Hf Hf O O O O Hf Hf O Hf O O O O O O Hf Hf O O Hf Hf O O Hf O O Hf Hf O O O O Hf Hf O O Hf O O Hf O O O O O Hf O O Hf O Hf O Hf O O O O Hf O O O Hf O O O O Hf O O La O Lu O O O Lu O Lu O O O O Lu Lu Lu O La", "tags": "01110100000101101000111101010101000000001111011110100011100101011101100111221122212122111222121122112212222111121121112212121211122222121122112111111111111111111111", "positions_angstrom": [[0.079, 10.281, 7.674], [6.865, 0.784, 15.123], [1.577, 4.884, 11.012], [0.86, 3.923, 9.872], [1.404, 2.57, 7.47], [7.075, 3.038, 9.087], [5.028, 10.358, 7.038], [2.867, 2.865, 5.36], [10.083, 4.404, 7.693], [9.795, 4.608, 6.082], [2.537, 8.238, 8.442], [2.861, 0.178, 15.961], [1.362, 2.436, 5.848], [9.338, 6.388, 9.881], [5.712, 10.098, 11.193], [9.0, 10.304, 5.515], [0.346, 5.207, 12.02], [5.268, 10.115, 8.617], [1.043, 3.939, 8.27], [8.203, 4.44, 5.731], [8.885, 9.029, 9.153], [8.626, 3.106, 9.412], [9.822, 2.891, 11.747], [0.629, 8.368, 10.213], [4.459, 1.349, 6.734], [1.592, 1.532, 11.517], [0.972, 0.906, 5.458], [6.132, 7.063, 10.052], [0.024, 10.211, 6.036], [2.768, 3.904, 11.572], [4.045, 9.175, 6.505], [5.301, 0.574, 10.007], [6.815, 3.069, 7.514], [0.403, 8.743, 5.515], [2.076, 5.134, 7.875], [9.358, 0.05, 8.726], [3.682, 5.298, 8.097], [0.218, 3.483, 5.321], [10.279, 6.094, 5.632], [7.656, 1.917, 5.395], [5.595, 5.591, 10.327], [1.572, 9.414, 18.694], [7.28, 7.212, 13.241], [3.944, 1.467, 10.461], [0.621, 7.326, 6.255], [4.186, 5.267, 9.6], [6.283, 2.187, 15.717], [9.468, 10.992, 13.921], [6.616, 4.443, 9.805], [2.228, 7.192, 6.044], [7.352, 5.57, 13.415], [4.264, 2.882, 6.206], [7.805, 0.562, 6.26], [8.265, 0.832, 7.805], [-0.051, 1.488, 11.348], [6.357, 1.769, 9.747], [1.999, 6.217, 10.265], [6.435, 10.212, 6.256], [4.238, 3.925, 7.463], [2.961, 7.799, 12.879], [4.31, 6.599, 7.343], [6.151, 4.928, 14.306], [3.308, 7.849, 7.053], [3.051, 2.186, 11.61], [2.117, 7.813, 9.976], [10.01, 0.9, 9.908], [7.058, 3.302, 5.943], [9.921, 7.747, 9.247], [4.476, 7.799, 13.508], [5.545, 3.432, 5.326], [0.199, 7.421, 7.84], [9.911, 0.384, 12.383], [6.852, 7.205, 16.438], [8.595, 5.697, 17.907], [3.522, 3.836, 22.084], [-0.36, 3.838, 23.558], [5.101, 8.955, 19.532], [2.488, 7.56, 18.11], [4.937, 5.591, 21.601], [2.408, 5.586, 21.796], [2.082, 0.334, 23.606], [0.004, 7.308, 15.035], [6.186, 2.085, 23.184], [9.879, 5.49, 19.416], [7.659, 5.586, 21.796], [6.186, 9.084, 23.184], [3.635, 7.44, 19.955], [0.664, 4.123, 18.844], [2.337, 7.949, 16.229], [7.331, 7.334, 23.608], [4.891, 3.839, 23.556], [4.935, 2.088, 21.598], [4.68, 5.51, 19.425], [0.937, 9.083, 23.185], [3.859, 3.834, 15.412], [3.704, 3.818, 20.018], [0.936, 5.584, 23.186], [3.523, 7.336, 22.085], [6.896, 9.335, 18.901], [6.048, 7.026, 19.316], [0.936, 2.085, 23.184], [-0.359, 0.338, 23.557], [1.399, 1.652, 18.402], [8.774, 3.836, 22.084], [8.773, 7.337, 22.084], [-0.36, 7.34, 23.56], [-0.314, 2.089, 21.6], [9.388, 0.288, 19.8], [9.214, 8.918, 17.787], [0.299, 5.646, 14.066], [7.644, 7.498, 18.193], [2.409, 9.085, 21.796], [8.921, 7.382, 19.99], [9.12, 4.496, 10.692], [7.332, 0.334, 23.606], [0.996, 4.42, 15.29], [8.064, 0.382, 18.085], [8.926, 3.808, 20.044], [2.081, 7.332, 23.608], [2.408, 2.087, 21.795], [0.754, 7.02, 18.983], [7.658, 9.086, 21.796], [2.828, 0.381, 17.988], [2.082, 3.835, 23.609], [4.025, 1.996, 17.624], [8.772, 0.336, 22.083], [9.08, 2.078, 17.78], [5.036, 2.325, 19.333], [3.994, 0.333, 19.805], [3.522, 0.336, 22.083], [4.89, 0.34, 23.557], [-0.312, 5.59, 21.601], [7.659, 2.087, 21.794], [4.89, 7.339, 23.559], [-0.188, 8.887, 19.461], [-0.313, 9.089, 21.6], [2.361, 6.309, 13.264], [4.132, 9.026, 17.771], [6.187, 5.584, 23.185], [4.937, 9.089, 21.601], [3.111, 8.192, 11.269], [5.817, 4.131, 18.531], [7.332, 3.834, 23.608], [-0.274, 2.33, 19.325], [7.516, 10.341, 16.258], [7.856, 4.821, 12.128], [7.036, 4.334, 16.414], [5.246, 5.572, 11.91], [0.872, 9.343, 15.18], [9.292, 9.418, 14.3], [7.982, 1.165, 14.034], [0.179, 0.901, 14.907], [8.38, 7.742, 15.003], [3.382, 5.764, 17.926], [4.106, 8.915, 15.365], [2.307, 9.017, 13.705], [8.66, 5.483, 14.503], [5.489, 10.501, 14.683], [3.813, 2.31, 13.054], [4.055, 4.684, 13.429], [5.872, 8.125, 11.78], [4.179, 1.784, 15.112], [6.671, 1.415, 18.994], [2.222, 3.814, 17.073]]}, "run_times": ["melt and quench of 2 cells with the learned potential PET-MAD, 64 runs (164 atoms): 2,063 to 4,478 s each on 4 vCPUs (AMD EPYC, Intel Xeon).", "r²SCAN relaxation, 128 runs (164 atoms): 134 to 1,118 s each on 16 vCPUs (AMD EPYC, Intel Xeon).", "HSE06 single point, 4 runs (164 atoms): 460 to 933 s each on 16 vCPUs (AMD EPYC, Intel Xeon)."]}